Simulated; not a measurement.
{"series": "3 layers of GaSe", "what_changes": "the stacking", "about": "These values are gathered from the members' own records, and the series may have further members that aren't given here. A pair of members is compared in the methods that have both. The methods disagree on it if two put it in opposite orders, each by more than any stated margin, and it's otherwise too close to tell if one is within that margin. Signs are counted likewise. A percentage is null where the mean size is within the margin. Agreement between methods doesn't show that they're right.", "quantities": [{"quantity": "the potential's step, in mV", "methods_and_checks": ["Plane-wave PAW DFT in VASP, for free-standing layers with static nuclei, each in its method's own structure. Any values in HSE06 or the RPA are instead single points on the r²SCAN+rVV10 structures. Each layer's type of structure is assumed, and it may never have been made in that form. A stacking's letters are its planes' sites from the bottom, with capitals for the anions and a space between layers. A step is the electrostatic potential in the vacuum above less that below. r²SCAN+rVV10's steps are 10% off measured ones in bilayers and 20% in thicker stacks, for BN and dichalcogenides. It puts MoS₂'s above those of WS₂, MoSe₂ and WSe₂, where the one study of all four puts it lowest. Binding energies and gaps weren't checked against measurements. "], "members": [{"member": "AbbA BaaB AbbA", "r²SCAN+rVV10": 0.0, "LDA": 0.0, "HSE06-D3(BJ)": 0.0}, {"member": "AbbA BccB AbbA", "r²SCAN+rVV10": 0.0, "LDA": 0.0, "HSE06-D3(BJ)": 0.0}, {"member": "AbbA BccB CaaC", "r²SCAN+rVV10": -34.7, "LDA": -60.9, "HSE06-D3(BJ)": -30.6}, {"member": "AbbA BccB CbbC", "r²SCAN+rVV10": -18.6, "LDA": -31.1, "HSE06-D3(BJ)": -16.5}, {"member": "AbbA CaaC AbbA", "r²SCAN+rVV10": 0.0, "LDA": 0.0, "HSE06-D3(BJ)": 0.0}, {"member": "AbbA CaaC AccA", "r²SCAN+rVV10": 17.0, "LDA": 30.1, "HSE06-D3(BJ)": 14.9}], "agreement": {"margin": 2.0, "all methods": {"on_each_member's_sign": {"agree": 3, "disagree": 0, "too_close_to_tell": 3}, "on_each_pair's_order": {"agree": 12, "disagree": 0, "too_close_to_tell": 3}}, "LDA against r²SCAN+rVV10": {"on_each_member's_sign": {"agree": 3, "disagree": 0, "too_close_to_tell": 3}, "on_each_pair's_order": {"agree": 12, "disagree": 0, "too_close_to_tell": 3}, "mean_difference": -4.27, "mean_absolute_difference_as_percent_of_the_mean_size": 73.7, "mean_absolute_difference_in_changes_between_members_as_percent_of_their_mean_size": 74.5}, "HSE06-D3(BJ) against r²SCAN+rVV10": {"on_each_member's_sign": {"agree": 3, "disagree": 0, "too_close_to_tell": 3}, "on_each_pair's_order": {"agree": 12, "disagree": 0, "too_close_to_tell": 3}, "mean_difference": 0.683, "mean_absolute_difference_as_percent_of_the_mean_size": 11.8, "mean_absolute_difference_in_changes_between_members_as_percent_of_their_mean_size": 11.9}}}, {"quantity": "the binding energy per interface, in meV/Å²"}, {"quantity": "the gap, in eV", "methods_and_checks": ["Plane-wave PAW DFT in VASP, for free-standing layers with static nuclei, each in its method's own structure. Any values in HSE06 or the RPA are instead single points on the r²SCAN+rVV10 structures. Each layer's type of structure is assumed, and it may never have been made in that form. A stacking's letters are its planes' sites from the bottom, with capitals for the anions and a space between layers. A step is the electrostatic potential in the vacuum above less that below. r²SCAN+rVV10's steps are 10% off measured ones in bilayers and 20% in thicker stacks, for BN and dichalcogenides. It puts MoS₂'s above those of WS₂, MoSe₂ and WSe₂, where the one study of all four puts it lowest. Binding energies and gaps weren't checked against measurements. "], "members": [{"member": "AbbA BaaB AbbA", "r²SCAN+rVV10": 1.84, "LDA": 1.351, "HSE06": 2.254}, {"member": "AbbA BccB AbbA", "r²SCAN+rVV10": 1.824, "LDA": 1.316, "HSE06": 2.239}, {"member": "AbbA BccB CaaC", "r²SCAN+rVV10": 1.827, "LDA": 1.321, "HSE06": 2.242}, {"member": "AbbA BccB CbbC", "r²SCAN+rVV10": 1.831, "LDA": 1.337, "HSE06": 2.246}, {"member": "AbbA CaaC AbbA", "r²SCAN+rVV10": 1.829, "LDA": 1.327, "HSE06": 2.244}, {"member": "AbbA CaaC AccA", "r²SCAN+rVV10": 1.833, "LDA": 1.342, "HSE06": 2.248}], "agreement": {"margin": 0.01, "all methods": {"on_each_member's_sign": {"agree": 6, "disagree": 0}, "on_each_pair's_order": {"agree": 2, "disagree": 0, "too_close_to_tell": 13}}, "LDA against r²SCAN+rVV10": {"on_each_member's_sign": {"agree": 6, "disagree": 0}, "on_each_pair's_order": {"agree": 3, "disagree": 0, "too_close_to_tell": 12}, "mean_difference": -0.498, "mean_absolute_difference_as_percent_of_the_mean_size": 27.2, "mean_absolute_difference_in_changes_between_members_as_percent_of_their_mean_size": null}, "HSE06 against r²SCAN+rVV10": {"on_each_member's_sign": {"agree": 6, "disagree": 0}, "on_each_pair's_order": {"agree": 2, "disagree": 0, "too_close_to_tell": 13}, "mean_difference": 0.415, "mean_absolute_difference_as_percent_of_the_mean_size": 22.7, "mean_absolute_difference_in_changes_between_members_as_percent_of_their_mean_size": null}}}]}